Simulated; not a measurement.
{"material": "amorphous Ti₀.₆Zn₀.₄O₁.₆ on SiGe", "family": "amorphous insulators on silicon, germanium and other cubic channels", "design": {"channel": "SiGe", "host": "Ti", "guest": "Zn", "share": 0.4, "nitrogen": 0}, "what": "one cell of amorphous Ti₀.₆Zn₀.₄O₁.₆", "formula": "Ti27Zn18O72", "method": "Quenched from the melt with the learned potential PET-MAD, which also gave the vibrations, and relaxed with its cell in r²SCAN (our DFT code). The gap with vibrations is from one snapshot, so its difference from the gap at rest is noisy. A gap is at Γ. It passes over one filled level for every 20 anions, and up to as many empty ones that are spread over fewer than ten atoms. The optical permittivity is from r²SCAN in VASP.", "check_against_measurements": {"summary": "This method failed its check, against internal photoemission from one group on 12 channels and photoemission from seven groups on silicon. Between channels, a change in the insulator's conduction edge over the channel's valence edge was 0.68 eV off (root mean square), where 0.5 was allowed and predicting no change gives 0.70. A change of insulator was 0.69 eV off for electrons, against 0.64, and 0.87 for holes, against 0.92. Without silica, both were about twice as far off as predicting no change. Against internal photoemission, the conduction edges of insulators other than silica lay 0.5 eV too low on silicon, on average, and 0.5 eV too high on germanium. Barriers for holes were 0.7 eV too high on average, and Al₂O₃'s and HfO₂'s on silicon 0.9 to 2.3 eV too high. Nine of the alloy channels weren't compared, SiGe among them. The channel's gap, which the barrier for electrons subtracts, is unchecked, as are the density, the permittivity and the bonds.", "properties": {}}, "caveats": ["By our own rule, a cell is partly crystallised if its cations' strongest Bragg peak is over half a perfect crystal's. Glassy ones have 0.15 to 0.4 of it, and some lie between.", "The hybrid's gaps of these glasses can miss those of real films by about 2 eV either way. Silica's is 9.9 eV against a measured 8.9 (Afanas'ev and Stesmans, 2000)."], "quench_ps": 15.6, "partly_crystallised": false, "density_g_cm3": 4.189, "optical_permittivity_zz": 4.616, "gap_ev": {"r2scan": 3.21, "hse06": 4.463, "dielectric_dependent_pbe0": 4.903, "dielectric_dependent_pbe0_with_vibrations": 4.705}, "cations": {"Ti": {"anions_around": 5.63, "median_bond_angstrom": 1.93}, "Zn": {"anions_around": 4.111, "median_bond_angstrom": 1.978}}, "largest_force_left_ev_angstrom": 0.046, "structure_from_learned_potential": {"lattice_angstrom": [[11.275, 0.0, 0.0], [0.0, 11.275, 0.0], [0.0, 0.0, 11.275]], "sites_fractional": [["O", 0.4979, 0.2759, 0.7122], ["O", 0.8206, 0.8794, 0.2699], ["O", 0.7041, 0.1584, 0.562], ["O", 0.4653, 0.329, 0.4615], ["Ti", 0.4795, 0.0291, 0.3343], ["O", 0.479, 0.7183, 0.5633], ["O", 0.3192, 0.4413, 0.6401], ["Ti", 0.3953, 0.2328, 0.9754], ["Zn", 0.3384, 0.1943, 0.7382], ["Ti", 0.6329, 0.6606, 0.5799], ["O", 0.132, 0.9439, 0.8893], ["Ti", 0.672, 0.972, 0.5561], ["Ti", 0.7184, 0.7734, 0.3508], ["O", 0.2723, 0.765, 0.048], ["Ti", 0.8724, 0.5234, 0.0447], ["O", 0.5365, 0.3437, 0.9643], ["Ti", 0.3059, 0.3484, 0.5101], ["Zn", 0.1347, 0.1137, 0.8911], ["Ti", 0.1747, 0.6073, 0.0613], ["Ti", 0.0165, 0.4808, 0.5685], ["O", 0.5069, 0.4689, 0.1686], ["O", 0.4592, 0.9221, 0.1848], ["O", 0.8115, 0.4817, 0.2229], ["O", 0.9352, 0.1917, 0.5933], ["Ti", 0.851, 0.5107, 0.3706], ["Zn", 0.0243, 0.6434, 0.8117], ["O", 0.7944, 0.1404, 0.1385], ["O", 0.026, 0.4848, 0.3744], ["O", 0.4695, 0.5436, 0.38], ["O", 0.3513, 0.7236, 0.3076], ["O", 0.7263, 0.6785, 0.7047], ["Ti", 0.0804, 0.7575, 0.5335], ["O", 0.7043, 0.349, 0.3942], ["Zn", 0.8533, 0.8196, 0.707], ["Zn", 0.1674, 0.5787, 0.3191], ["O", 0.4826, 0.5642, 0.8604], ["Zn", 0.7447, 0.6359, 0.8628], ["Ti", 0.1272, 0.86, 0.0235], ["O", 0.2007, 0.6516, 0.4721], ["O", 0.9744, 0.8909, 0.0941], ["O", 0.5975, 0.7256, 0.247], ["O", 0.3606, 0.9068, 0.4223], ["O", 0.1466, 0.1954, 0.7448], ["O", 0.4829, 0.6653, 0.0691], ["O", 0.0249, 0.8502, 0.4176], ["Ti", 0.306, 0.0073, 0.5516], ["Zn", 0.8226, 0.1183, 0.7115], ["O", 0.8976, 0.5537, 0.8911], ["O", 0.2651, 0.1228, 0.0025], ["O", 0.87, 0.6856, 0.1021], ["O", 0.8552, 0.3484, 0.0462], ["O", 0.972, 0.6321, 0.541], ["Zn", 0.99, 0.0141, 0.425], ["Ti", 0.948, 0.7639, 0.2174], ["Zn", 0.4719, 0.4497, 0.7291], ["O", 0.1201, 0.3455, 0.531], ["Zn", 0.5405, 0.2092, 0.5627], ["O", 0.4883, 0.8394, 0.9333], ["O", 0.3442, 0.0118, 0.709], ["O", 0.7124, 0.7999, 0.5145], ["O", 0.8715, 0.4126, 0.537], ["Ti", 0.5466, 0.4995, 0.0093], ["Ti", 0.7382, 0.0371, 0.2632], ["O", 0.6958, 0.5893, 0.4345], ["Ti", 0.8497, 0.1841, 0.9795], ["O", 0.2576, 0.5587, 0.9323], ["O", 0.3694, 0.2541, 0.1348], ["O", 0.8235, 0.968, 0.6306], ["O", 0.586, 0.4948, 0.6034], ["O", 0.0866, 0.1584, 0.404], ["O", 0.6331, 0.9331, 0.3718], ["O", 0.8201, 0.7949, 0.8767], ["O", 0.1272, 0.2514, 0.1931], ["O", 0.4856, 0.1163, 0.9003], ["Ti", 0.1027, 0.1811, 0.5942], ["Ti", 0.345, 0.7493, 0.4785], ["Ti", 0.244, 0.1297, 0.1668], ["Zn", 0.4802, 0.9635, 0.8135], ["O", 0.8654, 0.6758, 0.3347], ["O", 0.2772, 0.547, 0.1825], ["Ti", 0.461, 0.6212, 0.237], ["Zn", 0.1887, 0.8673, 0.7478], ["O", 0.1366, 0.0226, 0.5714], ["Ti", 0.3783, 0.6965, 0.9142], ["O", 0.0778, 0.7162, 0.9599], ["Ti", 0.8233, 0.249, 0.4765], ["O", 0.078, 0.5029, 0.7201], ["O", 0.309, 0.7554, 0.7946], ["O", 0.2882, 0.1908, 0.5567], ["Ti", 0.083, 0.3062, 0.3485], ["Zn", 0.0456, 0.3303, 0.0636], ["O", 0.6879, 0.9061, 0.0819], ["Ti", 0.8327, 0.8872, 0.0024], ["O", 0.5916, 0.9487, 0.6822], ["O", 0.7696, 0.2191, 0.8376], ["Zn", 0.3561, 0.3928, 0.2241], ["O", 0.6978, 0.5438, 0.9989], ["O", 0.3375, 0.1012, 0.2968], ["O", 0.3082, 0.3168, 0.8687], ["O", 0.2473, 0.3833, 0.3572], ["Zn", 0.6034, 0.2333, 0.84], ["O", 0.8502, 0.025, 0.9278], ["O", 0.5973, 0.1221, 0.2708], ["O", 0.099, 0.7079, 0.2057], ["Ti", 0.5818, 0.4479, 0.4473], ["O", 0.2411, 0.8342, 0.5812], ["Zn", 0.2963, 0.8542, 0.2152], ["Ti", 0.5458, 0.83, 0.0891], ["O", 0.0462, 0.4975, 0.0742], ["O", 0.0087, 0.1997, 0.9631], ["O", 0.8327, 0.0896, 0.3842], ["Zn", 0.2229, 0.4479, 0.7935], ["O", 0.0304, 0.7842, 0.6981], ["O", 0.9146, 0.2969, 0.3385], ["O", 0.1873, 0.9691, 0.1566], ["O", 0.4816, 0.0635, 0.4987], ["Zn", 0.7926, 0.3051, 0.2096]]}, "structure_after_r2scan": {"lattice_angstrom": [[11.228, 0.024, -0.008], [0.024, 11.274, -0.165], [-0.008, -0.165, 11.342]], "sites_fractional": [["O", 0.5012, 0.2753, 0.7123], ["O", 0.819, 0.8802, 0.2681], ["O", 0.7046, 0.1544, 0.5585], ["O", 0.465, 0.3287, 0.4655], ["Ti", 0.4773, 0.0294, 0.3365], ["O", 0.4774, 0.7218, 0.556], ["O", 0.3188, 0.4434, 0.6419], ["Ti", 0.3954, 0.2336, 0.9738], ["Zn", 0.3409, 0.1939, 0.738], ["Ti", 0.6313, 0.6628, 0.5799], ["O", 0.1299, 0.9421, 0.8912], ["Ti", 0.6732, 0.9706, 0.5592], ["Ti", 0.7166, 0.7775, 0.3512], ["O", 0.2729, 0.7638, 0.0501], ["Ti", 0.8739, 0.521, 0.0429], ["O", 0.5365, 0.3432, 0.961], ["Ti", 0.3045, 0.3486, 0.5118], ["Zn", 0.1351, 0.1124, 0.8878], ["Ti", 0.1757, 0.6065, 0.061], ["Ti", 0.0158, 0.4833, 0.5664], ["O", 0.5063, 0.4695, 0.1602], ["O", 0.4569, 0.9199, 0.189], ["O", 0.8109, 0.4825, 0.2283], ["O", 0.9332, 0.1979, 0.5914], ["Ti", 0.8531, 0.5207, 0.3734], ["Zn", 0.0229, 0.646, 0.8136], ["O", 0.791, 0.1414, 0.1415], ["O", 0.0283, 0.4843, 0.3736], ["O", 0.4719, 0.5362, 0.3708], ["O", 0.3523, 0.7211, 0.3079], ["O", 0.7222, 0.6838, 0.7073], ["Ti", 0.0773, 0.7586, 0.5338], ["O", 0.7007, 0.3411, 0.3937], ["Zn", 0.8532, 0.8226, 0.7123], ["Zn", 0.1682, 0.5767, 0.3167], ["O", 0.4837, 0.5638, 0.8588], ["Zn", 0.7483, 0.6318, 0.8597], ["Ti", 0.1288, 0.861, 0.024], ["O", 0.1985, 0.6532, 0.4711], ["O", 0.976, 0.8889, 0.0979], ["O", 0.5989, 0.725, 0.2476], ["O", 0.3498, 0.909, 0.4188], ["O", 0.138, 0.1969, 0.746], ["O", 0.4844, 0.6665, 0.0678], ["O", 0.0245, 0.8493, 0.4172], ["Ti", 0.3025, 0.008, 0.5529], ["Zn", 0.823, 0.1251, 0.7045], ["O", 0.8998, 0.5474, 0.8906], ["O", 0.2654, 0.1238, 0.9998], ["O", 0.8724, 0.681, 0.1051], ["O", 0.8543, 0.3474, 0.0496], ["O", 0.9682, 0.634, 0.537], ["Zn", 0.9979, 0.0151, 0.4225], ["Ti", 0.9495, 0.7648, 0.2192], ["Zn", 0.474, 0.4484, 0.7267], ["O", 0.1197, 0.3477, 0.5295], ["Zn", 0.5417, 0.2087, 0.5606], ["O", 0.486, 0.8396, 0.9338], ["O", 0.3391, 0.0129, 0.7119], ["O", 0.7123, 0.7994, 0.5156], ["O", 0.8702, 0.4174, 0.5331], ["Ti", 0.5477, 0.4998, 0.0039], ["Ti", 0.7392, 0.0378, 0.2635], ["O", 0.6961, 0.5875, 0.4369], ["Ti", 0.8488, 0.181, 0.9826], ["O", 0.2596, 0.5569, 0.9323], ["O", 0.3741, 0.2531, 0.1341], ["O", 0.8243, 0.9675, 0.634], ["O", 0.5827, 0.4993, 0.6018], ["O", 0.0904, 0.1598, 0.4025], ["O", 0.6347, 0.9346, 0.3762], ["O", 0.8311, 0.7885, 0.8796], ["O", 0.1294, 0.2516, 0.1925], ["O", 0.4862, 0.116, 0.8993], ["Ti", 0.1012, 0.1859, 0.5948], ["Ti", 0.3413, 0.7513, 0.4755], ["Ti", 0.2481, 0.1317, 0.164], ["Zn", 0.4771, 0.961, 0.8142], ["O", 0.8652, 0.6816, 0.3361], ["O", 0.278, 0.545, 0.1807], ["Ti", 0.4634, 0.62, 0.2334], ["Zn", 0.1901, 0.8659, 0.749], ["O", 0.1328, 0.0262, 0.5672], ["Ti", 0.378, 0.695, 0.9139], ["O", 0.0784, 0.7143, 0.9624], ["Ti", 0.8237, 0.2493, 0.4707], ["O", 0.078, 0.508, 0.7171], ["O", 0.3069, 0.7518, 0.7959], ["O", 0.2867, 0.1932, 0.5619], ["Ti", 0.085, 0.3062, 0.3481], ["Zn", 0.0455, 0.3283, 0.0658], ["O", 0.6869, 0.9032, 0.0828], ["Ti", 0.8345, 0.8846, 0.0058], ["O", 0.5901, 0.9517, 0.6835], ["O", 0.7713, 0.214, 0.8404], ["Zn", 0.3603, 0.3933, 0.2264], ["O", 0.6999, 0.5434, 0.9955], ["O", 0.3402, 0.106, 0.2956], ["O", 0.3071, 0.3153, 0.8666], ["O", 0.2505, 0.3838, 0.3585], ["Zn", 0.6048, 0.2301, 0.8389], ["O", 0.8485, 0.0204, 0.9338], ["O", 0.5968, 0.1206, 0.2766], ["O", 0.1015, 0.7085, 0.2084], ["Ti", 0.5815, 0.4461, 0.4462], ["O", 0.2398, 0.8374, 0.5825], ["Zn", 0.2928, 0.8522, 0.2201], ["Ti", 0.5434, 0.8302, 0.0883], ["O", 0.0476, 0.4959, 0.0735], ["O", 0.0079, 0.1938, 0.968], ["O", 0.8376, 0.0893, 0.3826], ["Zn", 0.2217, 0.4484, 0.7926], ["O", 0.0308, 0.7846, 0.6984], ["O", 0.9159, 0.2939, 0.338], ["O", 0.1916, 0.9706, 0.1543], ["O", 0.4736, 0.0627, 0.501], ["Zn", 0.7903, 0.3075, 0.2119]]}, "run_times": ["r²SCAN and HSE06 on the channel's crystal in our DFT code (8 atoms): 40 s on 16 vCPUs (AMD EPYC).", "melt, quench and vibrations of the glass with PET-MAD, 6 runs (117 atoms): 964 to 1,126 s each on 4 vCPUs (Intel Xeon).", "r²SCAN relaxation of the glass in our DFT code, 6 runs (117 atoms): 205 to 996 s each on 16 vCPUs (AMD EPYC, Intel Xeon).", "levels of the glass in our DFT code, once with HSE06 and twice with dielectric-dependent PBE0, 6 runs (117 atoms): 366 to 647 s each on 16 vCPUs (AMD EPYC, Intel Xeon).", "melt and quench of the insulator on the channel with PET-MAD, 10 runs (234 atoms): 597 to 1,031 s each on 16 vCPUs (AMD EPYC, Intel Xeon).", "r²SCAN relaxation of the stack in our DFT code, 10 runs (234 atoms): 188 to 335 s each on 16 vCPUs (AMD EPYC)."]}